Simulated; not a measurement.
{"formula": "BaCa3Mg4", "space_group": "P4/mmm", "property": "electric field gradients and quadrupole couplings", "method": {"name": "r²SCAN", "program": "dft", "known_error": "In our tests on 74 crystals, 83 quadrupole couplings of various elements lay typically 10% from the measured ones, and within 25% four times in five, though small ones can be far off."}, "notes": ["The gradients are for atoms at rest. Vzz is the tensor's principal value of largest size. A coupling is the size of eQVzz/h, for the isotope's tabulated quadrupole moment Q (Stone, IAEA, INDC(NDS)-0833, 2021). A site's number counts its element's sites in the structure's order."], "caution": "Some of these results are doubtful; see the notes after them.", "structure": {"cell": {"a": 5.81, "c": 8.037}, "sites": [["Ba", "1a", 0, 0, 0], ["Ca", "1b", 0, 0, 0.5], ["Ca", "1c", 0.5, 0.5, 0], ["Ca", "1d", 0.5, 0.5, 0.5], ["Mg", "4i", 0, 0.5, 0.2709]], "relaxed_in": "r²SCAN", "starting_structure": "a calculated one from the Alexandria database"}, "values": {"sites": {"Ba": {"Vzz_1e21_V_per_m2": 2.06, "asymmetry": 0.0, "isotope": "137Ba", "quadrupole_coupling_size_MHz": 11.7, "highest_NQR_line_MHz": 5.87}, "Ca1": {"Vzz_1e21_V_per_m2": 1.12, "asymmetry": 0.0, "isotope": "43Ca", "quadrupole_coupling_size_MHz": 1.11, "highest_NQR_line_MHz": 0.238}, "Ca2": {"Vzz_1e21_V_per_m2": -0.39, "asymmetry": 0.0, "isotope": "43Ca", "quadrupole_coupling_size_MHz": 0.382, "highest_NQR_line_MHz": 0.082}, "Ca3": {"Vzz_1e21_V_per_m2": 0.54, "asymmetry": 0.0, "isotope": "43Ca", "quadrupole_coupling_size_MHz": 0.535, "highest_NQR_line_MHz": 0.115}, "Mg": {"Vzz_1e21_V_per_m2": 0.24, "asymmetry": 0.82, "Vzz_axis": "at right angles to c", "isotope": "25Mg", "quadrupole_coupling_size_MHz": 1.17, "highest_NQR_line_MHz": 0.32}}}, "ground_state": {"method": "r²SCAN", "program": "dft", "energy_above_hull_meV_per_atom": 49, "magnetic_order": "none"}, "notes_on_the_results": {"notes": ["At Ba, Ca1, Ca2 and Ca3, a coarser mesh of k-points may change the gradient by up to a quarter, or by 0.04 × 10²¹ V/m² where it is small.", "Where the asymmetry is near 1, Vzz's sign and axis say little."]}, "run_times": {"this_property": ["r²SCAN single point with electric field gradients (8 atoms, 1,372 k-points): 10 s on 16 vCPUs (AMD EPYC).", "r²SCAN single point with electric field gradients (8 atoms, 720 k-points): 23 s on 4 vCPUs (AMD EPYC).", "Together these used 4.2 vCPU-minutes."]}}